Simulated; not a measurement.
{"formula": "Ca3Zn2In", "space_group": "P4/mmm", "property": "plasma frequency and Fermi velocity", "method": {"name": "r²SCAN", "program": "The DFT code and BoltzTraP2 26.3.1", "known_error": "In our tests on 28 metals, its plasma frequencies missed the measured ones by 13% in the median and were mostly too high, most of all in the magnets Fe and FeSn, at 1.7 and 2.6 times the measured."}, "notes": ["BoltzTraP2 interpolated the bands from 2106 irreducible k-points. The sums over the Fermi surface are at 300 K, without spin–orbit coupling. The plasma frequency is Drude's, unscreened. All electrons are taken to have one mean free path λ, which isn't calculated. Correlations that make electrons heavier are left out."], "values": {"plasma_frequency_eV": 5.83, "rms_fermi_velocity_1e5_m_per_s": 8.16, "resistivity_times_mean_free_path_1e-16_ohm_m2": 12.3, "lowest_plasma_frequency_eV": 5.21, "highest_plasma_frequency_eV": 6.12, "resistivity_times_mean_free_path_along_best_axis_1e-16_ohm_m2": 11.1, "resistivity_times_mean_free_path_along_worst_axis_1e-16_ohm_m2": 15.9}, "structure": {"cell": {"a": 3.689, "c": 11.327}, "sites": [["Ca", "1a", 0, 0, 0], ["Ca", "2g", 0, 0, 0.3181], ["Zn", "2h", 0.5, 0.5, 0.1609], ["In", "1d", 0.5, 0.5, 0.5]], "relaxed_in": "r²SCAN", "starting_structure": "a calculated one from the Alexandria database"}, "ground_state": {"method": "r²SCAN", "program": "dft", "energy_above_hull_meV_per_atom": 41, "magnetic_order": "none"}, "notes_on_the_results": {"notes": ["The plasma frequency is 6.12 eV in the ab plane and 5.21 along c, with a root mean square of 5.83. On their own k-mesh, these sums have 0.50 states per eV and atom at the Fermi level.", "The resistivity times λ is 11.1 × 10⁻¹⁶ Ω m² in the ab plane and 15.9 along c, with a harmonic mean of 12.3."]}, "run_times": {"this_property": ["r²SCAN single point with band energies, 2 runs (6 atoms, 288 k-points): 15 s (bands at 60 k-points) and 18 s (bands at 140 k-points) on 4 vCPUs (AMD EPYC).", "r²SCAN single point with band energies, 7 runs (6 atoms, 288 k-points): from 7 s (bands at 330 k-points) to 20 s (bands at 2,106 k-points) on 16 vCPUs (AMD EPYC), summing to 87 s.", "BoltzTraP2, band interpolation and Boltzmann transport, 5 runs (6 atoms, 6 bands): from 10 s (60 irreducible k-points) to 44 s (2,106 irreducible k-points) on 4 vCPUs (AMD EPYC), summing to 93 s.", "Together these used 32 vCPU-minutes."]}}